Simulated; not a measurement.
{"formula": "BaPd2O3", "space_group": "I4_1/amd", "property": "relaxed structure and formation energy", "method": {"name": "r²SCAN", "program": "dft", "known_error": "On oxides and halides in our tests, it missed measured formation enthalpies by 0.07 eV per atom and volumes by 1% on average. Its competing phases and elements may have used any of our builds. Put on one zero, their energies agreed within 0.13 meV per atom in nine of ten, but about one magnetic run in fifty ended in another state."}, "notes": ["A learned potential took the relaxation's first steps, and DFT finished it. No distortion of lower symmetry was looked for, except any that an order of spins or orbitals brings, so the crystal may be unstable against one.", "The hull is built from a list of measured and predicted phases of these elements, in the same method. Most of those were relaxed by a learned potential and then loosely by DFT, which in a few left the potential's cell as it was.", "In our tests the cohesive energies of 22 transition metals missed by 0.4 eV per atom on average, and a compound carries its elements' errors in proportion.", "A label such as O1 counts that element's sites, in the structure's order.", "The formation energy is relative to bcc Ba, fcc Pd (ferromagnetic in r²SCAN, unlike the real metal; the moments lower that metal by about 10 meV per Pd atom) and O₂ molecules.", "In our tests on compounds of Rh, Ir, Pd, Pt or Au with oxygen or a halogen, the gap in r²SCAN was typically 30 to 50% narrower than HSE06's, which may itself be too wide."], "values": {"formation_energy_eV_per_atom": -1.403, "energy_above_hull_meV_per_atom": 9, "cohesive_energy_eV_per_atom": 4.53, "band_gap_eV": 1.26, "gap_is_direct": false, "least_direct_gap_eV": 1.48, "density_g_per_cm3": 6.99, "volume_Å3_per_atom": 15.76, "magnetic_order": "none", "dimensions_of_bonding": 3, "is_polar": false, "nearest_neighbours_Å": {"Pd–O": 2.0, "Ba–O": 2.65}, "neighbours": {"Ba": "6 O (2 at 2.65 and 4 at 2.96 Å) [BaO₆ octahedron, uneven bonds]", "Pd": "4 O (2 at 2.00 and 2 at 2.03 Å) [PdO₄ square, angles 85 to 95°]", "O1": "4 Pd at 2.00 Å", "O2": "2 Pd at 2.03 Å (94° apart) and 3 Ba (1 at 2.65 and 2 at 2.96 Å)"}, "shortest_distances_of_other_pairs_Å": {"Pd–Pd": 2.96, "Ba–Pd": 3.58}, "lowest_mixture_of_other_formulas": [{"formula": "BaPdO2", "space_group": "Pnma", "share_of_atoms": 0.667, "formation_energy_eV_per_atom": -1.825, "structure_is_from": "our own calculations"}, {"formula": "PdO", "space_group": "P4_2/mmc", "share_of_atoms": 0.333, "formation_energy_eV_per_atom": -0.586, "structure_is_from": "the Materials Project"}], "energy_above_that_mixture_meV_per_atom": 9}, "structure": {"origin_choice": 2, "cell": {"a": 5.927, "c": 10.767}, "sites": [["Ba", "4a", 0, 0.75, 0.125], ["Pd", "8d", 0, 0, 0.5], ["O", "4b", 0, 0.25, 0.375], ["O", "8e", 0, 0.25, 0.1212]], "relaxed_in": "r²SCAN", "before_relaxation": {"source": "a guess, made by putting other elements into another crystal's structure, and relaxing or resizing it with learned potentials", "space_group": "P4_12_12", "cell": {"a": 5.939, "c": 10.719}, "sites": [["Ba", "4a", 0.2447, 0.2447, 0], ["Pd", "8b", 0.0004, 0.2502, 0.3747], ["O", "4a", 0.7501, 0.7501, 0], ["O", "8b", 0.2374, 0.751, 0.4963]]}}, "notes_on_the_results": {"notes": ["The crystal's relaxation began in space group P4_12_12 with 24 atoms in the primitive cell, and ended within 0.03 Å of the higher symmetry of space group I4_1/amd.", "Through its 6 O, Ba shares edges with 4 Ba, and corners with 4 Ba (Ba–O–Ba 178°) and 12 Pd. Through its 4 O, Pd shares edges with 2 Pd, and corners with 6 Ba and 4 Pd (Pd–O–Pd 117°).", "Another structure of this formula, one built by analogy with a form of BaPt₂S₃, in space group P4_12_12, is level with the crystal, and has nearly the same volume.", "No moments survive from a start with parallel spins.", "The band gap is indirect, from the zone-boundary point k = (0, 0, 1) to a point near k = (0.29, 0.29, 0). The least direct gap lies at a point near k = (0.33, 0, 0). Here k is in the reciprocal axes of the conventional cell."]}, "run_times": {"relaxation_and_ground_state": ["The learned potential PET-MAD, first guess at the structure, which DFT may not use (24 atoms): 16 s on 4 vCPUs (AMD EPYC).", "r²SCAN single point, 3 runs: from 10 s (12 atoms, 200 k-points) to 45 s (24 atoms, 36 k-points, spin-polarised) on 4 vCPUs (AMD EPYC), summing to 66 s.", "r²SCAN relaxation, 2 runs (24 atoms): 15 s (100 k-points, 2 steps) and 16 s (36 k-points, 7 steps) on 16 vCPUs (AMD EPYC).", "r²SCAN relaxation (12 atoms, 75 k-points, 2 steps): 9 s on 4 vCPUs (AMD EPYC).", "r²SCAN single point with band energies, 2 runs (12 atoms, 75 k-points): 11 s (bands at 23 k-points) and 13 s (bands at 39 k-points) on 4 vCPUs (AMD EPYC).", "Together these used 16 vCPU-minutes."]}}